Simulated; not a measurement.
{"material": "amorphous Si₇₉P₂₁ oxide", "nominal_atomic_percent": {"O": 67.79, "P": 6.76, "Si": 25.44}, "how_its_cells_were_made": "The learned potential PET-MAD-S 1.6 cooled 6 melts of about 99 atoms (starting temperature 4400 to 4500 K) at 96 to 99 K/ps, with its pressure corrected to DFT's, to 45% of their starting temperature, and then to 300 K in a few ps. VASP, in r²SCAN+rVV10 without spin, then relaxed each glass's atoms and volume at 0 K. Springs kept the hot anions from pairing. So fast a quench leaves more disorder than a real glass has, and the composition may really crystallise or unmix.", "cell": "Number 1 of 6. One cell's values scatter about the glass's.", "atoms_in_the_cell": {"O": 65, "P": 6, "Si": 25}, "structure": {"method": "A learned potential's quench, last relaxed in r²SCAN+rVV10 by our DFT code.", "cubic_cell_side_angstrom": 10.942, "positions_angstrom": {"O": [[1.86, 6.96, 10.02], [6.01, 2.05, 3.09], [2.73, 4.14, 4.34], [8.0, 1.17, 10.0], [3.76, 8.56, 9.77], [10.77, 6.32, 6.77], [9.73, 7.73, 4.83], [0.64, 9.96, 1.09], [3.93, 2.98, 2.31], [0.18, 0.57, 6.83], [10.15, 4.61, 3.12], [0.78, 5.49, 1.1], [2.21, 1.9, 5.69], [7.82, 5.34, 4.34], [2.4, 1.31, 8.17], [8.93, 5.79, 1.27], [5.99, 9.55, 0.05], [9.25, 3.45, 10.45], [9.86, 4.13, 5.53], [7.74, 0.25, 3.48], [5.1, 1.18, 0.91], [6.48, 9.41, 5.0], [3.93, 3.73, 6.63], [10.65, 8.98, 6.93], [4.13, 8.32, 5.88], [1.35, 4.23, 6.59], [0.34, 1.0, 2.69], [4.35, 9.05, 3.43], [6.59, 3.31, 10.65], [7.37, 7.49, 0.06], [3.5, 9.89, 1.07], [5.37, 4.43, 4.06], [4.18, 0.05, 9.63], [8.13, 2.06, 1.46], [8.2, 7.92, 2.6], [3.92, 2.74, 9.9], [8.9, 10.41, 5.61], [5.43, 4.52, 8.62], [3.87, 5.56, 2.33], [6.59, 3.29, 6.42], [2.02, 0.95, 10.67], [8.42, 9.62, 10.57], [6.36, 5.89, 1.77], [2.46, 10.28, 6.4], [0.95, 4.22, 9.82], [5.94, 1.68, 8.15], [5.84, 5.63, 6.31], [10.73, 7.21, 2.54], [10.27, 5.94, 9.89], [6.83, 8.59, 8.79], [1.48, 7.92, 5.44], [9.02, 10.38, 8.21], [10.48, 0.34, 10.12], [10.31, 9.66, 3.17], [5.8, 7.05, 4.2], [6.59, 0.89, 5.83], [1.88, 9.94, 3.18], [2.36, 8.0, 7.83], [4.69, 4.95, 0.11], [3.93, 0.65, 3.09], [8.36, 2.79, 3.92], [4.55, 7.4, 0.84], [10.0, 4.08, 7.98], [8.42, 1.8, 7.27], [1.4, 9.43, 9.65]], "P": [[2.35, 8.26, 9.33], [0.53, 10.51, 2.56], [4.86, 6.03, 1.21], [4.78, 1.67, 2.25], [7.13, 8.8, 10.2], [6.96, 1.86, 7.07]], "Si": [[5.22, 8.47, 4.67], [5.18, 3.75, 10.0], [9.68, 8.16, 3.29], [7.71, 6.81, 1.49], [10.39, 5.73, 2.0], [0.93, 10.73, 10.63], [2.62, 8.68, 6.31], [3.21, 1.33, 9.58], [7.97, 2.51, 10.85], [6.26, 5.61, 4.74], [2.56, 3.48, 5.83], [0.85, 5.73, 10.46], [10.76, 4.7, 6.7], [3.43, 10.08, 2.66], [4.43, 9.82, 10.69], [5.42, 4.23, 7.03], [9.0, 4.22, 4.21], [1.79, 0.77, 6.77], [8.97, 10.9, 9.69], [7.43, 10.71, 5.02], [10.23, 4.31, 9.52], [7.63, 1.76, 2.95], [3.96, 4.27, 3.32], [10.88, 7.72, 5.98], [9.89, 10.44, 6.88]]}}, "density": {"method": "The volume that VASP's r²SCAN+rVV10 gave after the learned potential's quench.", "known_error": "It was 4% from the measured density (root mean square) in 45 oxide glasses and dense films.", "g_per_cm3": 2.44}, "thermal_conductivity": {"method": "Calculated by the harmonic theory of Allen and Feldman, in r²SCAN+rVV10 without spin, by our plane-wave PAW DFT code. That relaxed the cell's atoms again at its volume, to 0.003 eV/Å, and found its force constants by perturbation theory, at 500 eV and Γ. They were interpolated to 4×4×4 wavevectors, with the long-ranged forces of the Born charges. A mode's diffusivity sums its couplings to the others by the heat flux, and we gave that sum's delta function a Gaussian's standard deviation of 1.6 meV, which is four spacings of the lower half of the modes. The modes have Bose–Einstein statistics, and the structure is frozen at every temperature. Anharmonicity, the long free paths of sound waves, any electrons' heat and a film's interfaces are left out.", "known_error": "It usually reads low, and it failed its check on films. For about 55 bulk oxide glasses at room temperature, it gave a median 0.8 of the measured value, and 0.65 to 1.1 for eight in ten. About a quarter of those were measured as diffusivities, which we multiplied by our own heat capacities. For 19 oxide and nitride films the median was 0.8 too, but that range was 0.5 to 1.6, and it predicted the changes between one laboratory's films no better than assuming none. In–Zn and In–Ga–Zn oxides read 0.45 to 0.75, and no oxide of Hf or Zr could be checked. Other temperatures are nearly unchecked, and the cold values can be much lower still, as Si₃N₄'s was at 100 K.", "at_300_k_w_per_m_k": 0.97, "along_x_y_and_z_at_300_k_w_per_m_k": [1.01, 0.962, 0.937], "by_temperature_w_per_m_k": {"100 K": 0.487, "150 K": 0.676, "200 K": 0.806, "250 K": 0.9, "300 K": 0.97, "400 K": 1.07, "500 K": 1.13, "600 K": 1.17}}, "dielectric_response": {"method": "Perturbation theory in r²SCAN+rVV10 by our DFT code, on a shifted 2×2×2 mesh, with the ions' part from the harmonic modes at Γ. One soft mode can dominate that part in a cell.", "known_error": "These weren't themselves checked against measurements. In 356 oxide cells both constants were a median 2% above those of a method in VASP, whose static constant erred by about 25% against measured oxides. That one was 1.6 to 1.8 times too high for five of nine films with much La or Zr, and only 0.4 to 0.6 of the four highest measured constants, those of Nb₂O₅, SrTa₂O₆, LaLuO₃ and a bismuth borate.", "electronic_dielectric_constant": 2.28, "static_dielectric_constant": 4.59, "mean_born_charges_e": {"O": -1.6, "P": 3.43, "Si": 3.34}}, "run_times": ["r²SCAN+rVV10 relaxation, perturbation theory with a field and Allen–Feldman sums in our DFT code (96 atoms): 382 s on 16 vCPUs (AMD EPYC)."]}